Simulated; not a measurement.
{"formula": "C12H19BiN2O4S", "space_group": "Pc", "property": "band gap under pressure", "method": {"name": "r²SCAN+rVV10, from cells of slightly less and more volume with the shape and atoms relaxed, at 0 K", "program": "dft", "known_error": "In our tests of r²SCAN on nine mostly stiff crystals without moments, the gap's dE/d ln V was on average 1.0 eV from the measured one and its dE/dP 7 meV per GPa, though a soft crystal's error per GPa can be many times that."}, "notes": ["The slopes leave out spin–orbit coupling, which can change them.", "The remaining notes are on the crystal's structure and ground state.", "The gap in r²SCAN+rVV10 is typically 20 to 30% too narrow, by our tests.", "With spin–orbit coupling a gap in r²SCAN+rVV10 is usually too narrow, so it needn't be nearer the real one than the gap without."], "caution": "Some of these results are doubtful; see the notes after them.", "values": {"gap_slope_with_pressure_meV_per_GPa": null, "gap_slope_with_log_volume_eV": null, "least_direct_gap_slope_with_log_volume_eV": null, "hydrostatic_bulk_modulus_GPa": null}, "structure": {"cell": {"a": 8.821, "b": 8.447, "c": 11.107, "beta": 106.6}, "sites": [["N", "2a", -0.001, 0.0326, -0.0016], ["N", "2a", 0.4121, 0.3299, 0.7015], ["H", "2a", 0.0152, 0.1958, 0.1439], ["H", "2a", 0.0638, 0.1066, 0.8392], ["H", "2a", 0.0548, 0.4177, 0.279], ["H", "2a", 0.0737, 0.2542, 0.9548], ["H", "2a", 0.3073, 0.4803, 0.5499], ["H", "2a", 0.3245, 0.3116, 0.8564], ["H", "2a", 0.3405, 0.5097, 0.8068], ["H", "2a", 0.4909, 0.3968, 0.5475], ["H", "2a", 0.4836, 0.4448, 0.1543], ["H", "2a", 0.557, 0.1943, 0.8476], ["H", "2a", 0.6263, 0.3919, 0.8383], ["H", "2a", 0.6426, 0.2482, 0.726], ["H", "2a", 0.702, 0.3362, 0.4891], ["H", "2a", 0.7772, 0.4464, 0.1465], ["H", "2a", 0.7757, 0.0767, 0.4145], ["H", "2a", 0.8178, 0.1484, 0.0541], ["H", "2a", 0.8866, 0.1957, 0.8548], ["H", "2a", 0.9354, 0.1386, 0.3576], ["H", "2a", 0.9309, 0.0095, 0.1637], ["Bi", "2a", 0.2734, 0.0894, 0.587], ["C", "2a", 0.0054, 0.1539, 0.9056], ["C", "2a", 0.0219, 0.4875, 0.7105], ["C", "2a", 0.0925, 0.2601, 0.6086], ["C", "2a", 0.1365, 0.3813, 0.6962], ["C", "2a", 0.3068, 0.3889, 0.7744], ["C", "2a", 0.4254, 0.4482, 0.6075], ["C", "2a", 0.5689, 0.2887, 0.7839], ["C", "2a", 0.8233, 0.3499, 0.5468], ["C", "2a", 0.8664, 0.471, 0.6354], ["C", "2a", 0.902, 0.1065, 0.442], ["C", "2a", 0.9377, 0.2426, 0.5339], ["C", "2a", 0.9372, 0.1012, 0.0964], ["O", "2a", 0.2216, 0.2116, 0.3863], ["O", "2a", 0.3017, 0.0241, 0.7972], ["O", "2a", 0.2996, 0.2279, 0.1938], ["O", "2a", 0.4972, 0.175, 0.3956], ["S", "2a", 0.3353, 0.1522, 0.3172]], "relaxed_in": "r²SCAN+rVV10", "starting_structure": "a measured one from the Crystallography Open Database"}, "ground_state": {"method": "r²SCAN+rVV10", "program": "dft", "energy_above_hull_meV_per_atom": 185, "band_gap_eV": 4.24, "band_gap_with_spin_orbit_eV": 3.92, "magnetic_order": "none"}, "notes_on_the_results": {"notes": ["Under pressure the structure rearranges, with atoms moving by up to 0.13 Å, so the numbers that follow may be far off, and don't count as results. With 2% less and more volume (steps of 0.02 in ln V), and the shape and atoms relaxed, the pressure changes by +0.18 and −0.15 GPa, which is a bulk modulus of 8.2 GPa. Each 1% of volume changes a by 0.43%, b by 0.23% and c by 0.47%, and the angles too. The r²SCAN+rVV10 gap changes by −25 meV when squeezed and by +21 meV when stretched, so dE/d ln V is 1.16 eV and dE/dP is −140.5 meV per GPa. The least direct gap changes by −12 meV when squeezed and by +11 meV when stretched, so its dE/d ln V is 0.59 eV and its dE/dP is −71.3 meV per GPa.", "The remaining notes are on the crystal's structure and ground state.", "The crystal's relaxation moved far from the starting structure.", "Its volume ends 5% smaller than in the measured structure from which it began. The calculation leaves out thermal and zero-point expansion."]}, "run_times": {"this_property": ["r²SCAN+rVV10 relaxation in a fixed cell, 9 runs (78 atoms, 54 k-points): from 51 s (1 step) to 5.5 min (9 steps) on 16 vCPUs, summing to 33 min.", "r²SCAN+rVV10 single point with band energies, 3 runs (78 atoms, 18 k-points, bands at 23 k-points): 38 to 67 s each on 16 vCPUs (Intel Xeon), summing to 2.5 min.", "Together these used 9.5 vCPU-hours."]}}